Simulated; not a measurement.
{"formula": "Cs2Li2B2P4O15", "space_group": "P-1", "property": "electric field gradients and quadrupole couplings", "method": {"name": "r²SCAN", "program": "dft", "known_error": "In our tests on 74 crystals, 83 quadrupole couplings of various elements lay typically 10% from the measured ones, and within 25% four times in five, though small ones can be far off."}, "notes": ["The gradients are for atoms at rest. Vzz is the tensor's principal value of largest size. A coupling is the size of eQVzz/h, for the isotope's tabulated quadrupole moment Q (Stone, IAEA, INDC(NDS)-0833, 2021). A site's number counts its element's sites in the structure's order.", "The remaining notes are on the crystal's structure and ground state.", "The gap in r²SCAN is typically 20 to 30% too narrow, by our tests."], "caution": "Some of these results are doubtful; see the notes after them.", "structure": {"cell": {"a": 7.074, "b": 7.817, "c": 13.988, "alpha": 86.57, "beta": 76.32, "gamma": 66.51}, "sites": [["Cs", "2i", 0.1004, 0.2404, 0.3483], ["Cs", "2i", 0.2816, 0.8159, 0.8638], ["Li", "2i", 0.2189, 0.2234, 0.0103], ["Li", "2i", 0.2854, 0.2553, 0.7773], ["B", "2i", 0.1366, 0.7192, 0.2835], ["B", "2i", 0.4616, 0.7554, 0.5094], ["P", "2i", 0.1672, 0.5791, 0.1065], ["P", "2i", 0.2642, 0.1109, 0.5963], ["P", "2i", 0.3477, 0.8419, 0.1271], ["P", "2i", 0.4864, 0.5253, 0.3566], ["O", "2i", 0.0328, 0.6764, 0.0367], ["O", "2i", 0.0192, 0.1944, 0.6264], ["O", "2i", 0.0386, 0.6665, 0.2147], ["O", "2i", 0.215, 0.9953, 0.0728], ["O", "2i", 0.2294, 0.8522, 0.2391], ["O", "2i", 0.2559, 0.371, 0.1065], ["O", "2i", 0.2998, 0.5465, 0.3094], ["O", "2i", 0.3135, 0.9516, 0.5207], ["O", "2i", 0.3188, 0.2643, 0.5324], ["O", "2i", 0.3295, 0.4595, 0.7153], ["O", "2i", 0.3659, 0.642, 0.0895], ["O", "2i", 0.3704, 0.0544, 0.6798], ["O", "2i", 0.3873, 0.6653, 0.4461], ["O", "2i", 0.4303, 0.1745, 0.8816], ["O", "2i", 0.4457, 0.6771, 0.6067]], "relaxed_in": "r²SCAN", "starting_structure": "a calculated one from the Materials Project"}, "values": {"sites": {"Cs1": {"Vzz_1e21_V_per_m2": -4.16, "asymmetry": 0.89, "isotope": "133Cs", "quadrupole_coupling_size_MHz": 0.345, "highest_NQR_line_MHz": 0.068}, "Cs2": {"Vzz_1e21_V_per_m2": -5.28, "asymmetry": 0.57, "isotope": "133Cs", "quadrupole_coupling_size_MHz": 0.438, "highest_NQR_line_MHz": 0.091}, "Li1": {"Vzz_1e21_V_per_m2": 0.065, "asymmetry": 0.96, "isotope": "7Li", "quadrupole_coupling_size_MHz": 0.063, "highest_NQR_line_MHz": 0.036}, "Li2": {"Vzz_1e21_V_per_m2": 0.146, "asymmetry": 0.31, "isotope": "7Li", "quadrupole_coupling_size_MHz": 0.142, "highest_NQR_line_MHz": 0.072}, "B1": {"Vzz_1e21_V_per_m2": 0.128, "asymmetry": 0.93, "Vzz_axis": "at 56° to its shortest bond (to O)", "isotope": "11B", "quadrupole_coupling_size_MHz": 0.125, "highest_NQR_line_MHz": 0.071}, "B2": {"Vzz_1e21_V_per_m2": 0.156, "asymmetry": 0.79, "Vzz_axis": "at 56° to its shortest bond (to O)", "isotope": "11B", "quadrupole_coupling_size_MHz": 0.153, "highest_NQR_line_MHz": 0.084}, "P1": {"Vzz_1e21_V_per_m2": -7.02, "asymmetry": 0.9}, "P2": {"Vzz_1e21_V_per_m2": -3.46, "asymmetry": 0.2}, "P3": {"Vzz_1e21_V_per_m2": 6.42, "asymmetry": 0.87}, "P4": {"Vzz_1e21_V_per_m2": -4.27, "asymmetry": 0.36}, "O1": {"Vzz_1e21_V_per_m2": 7.94, "asymmetry": 0.24, "isotope": "17O", "quadrupole_coupling_size_MHz": 4.92, "highest_NQR_line_MHz": 1.46}, "O2": {"Vzz_1e21_V_per_m2": 12.3, "asymmetry": 0.32, "isotope": "17O", "quadrupole_coupling_size_MHz": 7.64, "highest_NQR_line_MHz": 2.25}, "O3": {"Vzz_1e21_V_per_m2": 11.1, "asymmetry": 0.74, "isotope": "17O", "quadrupole_coupling_size_MHz": 6.87, "highest_NQR_line_MHz": 1.9}, "O4": {"Vzz_1e21_V_per_m2": 7.86, "asymmetry": 0.16, "isotope": "17O", "quadrupole_coupling_size_MHz": 4.87, "highest_NQR_line_MHz": 1.45}, "O5": {"Vzz_1e21_V_per_m2": 11.5, "asymmetry": 0.6, "isotope": "17O", "quadrupole_coupling_size_MHz": 7.14, "highest_NQR_line_MHz": 2.02}, "O6": {"Vzz_1e21_V_per_m2": 7.93, "asymmetry": 0.13, "isotope": "17O", "quadrupole_coupling_size_MHz": 4.91, "highest_NQR_line_MHz": 1.47}, "O7": {"Vzz_1e21_V_per_m2": 11.7, "asymmetry": 0.5, "isotope": "17O", "quadrupole_coupling_size_MHz": 7.25, "highest_NQR_line_MHz": 2.08}, "O8": {"Vzz_1e21_V_per_m2": 12.1, "asymmetry": 0.4, "isotope": "17O", "quadrupole_coupling_size_MHz": 7.52, "highest_NQR_line_MHz": 2.19}, "O9": {"Vzz_1e21_V_per_m2": 11.4, "asymmetry": 0.57, "isotope": "17O", "quadrupole_coupling_size_MHz": 7.06, "highest_NQR_line_MHz": 2.0}, "O10": {"Vzz_1e21_V_per_m2": 7.88, "asymmetry": 0.05, "isotope": "17O", "quadrupole_coupling_size_MHz": 4.88, "highest_NQR_line_MHz": 1.46}, "O11": {"Vzz_1e21_V_per_m2": 12.3, "asymmetry": 0.55, "isotope": "17O", "quadrupole_coupling_size_MHz": 7.64, "highest_NQR_line_MHz": 2.18}, "O12": {"Vzz_1e21_V_per_m2": 7.9, "asymmetry": 0.11, "isotope": "17O", "quadrupole_coupling_size_MHz": 4.89, "highest_NQR_line_MHz": 1.46}, "O13": {"Vzz_1e21_V_per_m2": 12.4, "asymmetry": 0.26, "isotope": "17O", "quadrupole_coupling_size_MHz": 7.67, "highest_NQR_line_MHz": 2.27}, "O14": {"Vzz_1e21_V_per_m2": 8.28, "asymmetry": 0.26, "isotope": "17O", "quadrupole_coupling_size_MHz": 5.12, "highest_NQR_line_MHz": 1.52}, "O15": {"Vzz_1e21_V_per_m2": 12.1, "asymmetry": 0.4, "isotope": "17O", "quadrupole_coupling_size_MHz": 7.5, "highest_NQR_line_MHz": 2.19}}}, "ground_state": {"method": "r²SCAN", "program": "dft", "energy_above_hull_meV_per_atom": 0, "magnetic_order": "none"}, "notes_on_the_results": {"notes": ["By Löwdin's projections, B1's p orbital along the axis of Vzz holds 0.57 electrons, and the two across it 0.58 each on average; B2's p orbital along the axis of Vzz holds 0.57 electrons, and the two across it 0.58 each on average. These counts move charge from anions to cations, so they compare only between sites with like neighbours, and to about 0.03 electron. In our tests an imbalance of under 0.2 electron followed the gradient poorly.", "Where the asymmetry is near 1, Vzz's sign and axis say little."]}, "run_times": {"this_property": ["r²SCAN single point with electric field gradients (50 atoms, 60 k-points): 26 s on 16 vCPUs (AMD EPYC).", "r²SCAN single point (50 atoms, 60 k-points): 45 s on 16 vCPUs (AMD EPYC).", "Together these used 19 vCPU-minutes."]}}